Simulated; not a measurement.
{"formula": "Pd14PtCu", "space_group": "Amm2", "property": "electric field gradients and quadrupole couplings", "method": {"name": "r²SCAN", "program": "our DFT code", "known_error": "These runs use our DFT code's usual PAW data, as the ground state did."}, "notes": ["The gradients are for atoms at rest. Vzz is the tensor's principal value of largest size. A coupling is the size of eQVzz/h, for the isotope's tabulated quadrupole moment Q (Stone, IAEA, INDC(NDS)-0833, 2021). A site's number counts its element's sites in the structure's order.", "Spin–orbit coupling is left out, which can move the gradients at and beside Pt. In our tests it moved some heavy elements' by next to nothing, and Bi's in Bi₂Se₃ by over half.", "We haven't compared a gradient at Pt with measurement, so the known error doesn't cover it.", "The gradients are those of the magnetic state, whose order, uneven filling of the orbitals or slight distortion can give a site a gradient or an asymmetry that the structure's symmetry forbids. Where it makes a site's atoms differ, the largest is given. An NQR line leaves out the hyperfine field of that order, which would split it.", "The remaining notes are on the crystal's structure and ground state.", "The magnetic orders were compared without spin–orbit coupling, which is strong on Pt, and can change which is lowest."], "caution": "Some of these results are doubtful; see the notes after them.", "values": {"sites": {"Pd1": {"Vzz_1e21_V_per_m2": -0.63, "asymmetry": 0.98, "isotope": "105Pd", "quadrupole_coupling_size_MHz": 10.0, "highest_NQR_line_MHz": 2.66}, "Pd2": {"Vzz_1e21_V_per_m2": -0.85, "asymmetry": 0.23, "isotope": "105Pd", "quadrupole_coupling_size_MHz": 13.6, "highest_NQR_line_MHz": 4.04}, "Pd3": {"Vzz_1e21_V_per_m2": -1.09, "asymmetry": 0.24, "isotope": "105Pd", "quadrupole_coupling_size_MHz": 17.5, "highest_NQR_line_MHz": 5.18}, "Pd4": {"Vzz_1e21_V_per_m2": -1.33, "asymmetry": 0.33, "isotope": "105Pd", "quadrupole_coupling_size_MHz": 21.3, "highest_NQR_line_MHz": 6.26}, "Pd5": {"Vzz_1e21_V_per_m2": 0.73, "asymmetry": 0.44, "isotope": "105Pd", "quadrupole_coupling_size_MHz": 11.7, "highest_NQR_line_MHz": 3.39}, "Pd6": {"Vzz_1e21_V_per_m2": -1.16, "asymmetry": 0.56, "isotope": "105Pd", "quadrupole_coupling_size_MHz": 18.4, "highest_NQR_line_MHz": 5.25}, "Pd7": {"Vzz_1e21_V_per_m2": -1.21, "asymmetry": 0.43, "isotope": "105Pd", "quadrupole_coupling_size_MHz": 19.2, "highest_NQR_line_MHz": 5.58}, "Pt": {"Vzz_1e21_V_per_m2": -2.55, "asymmetry": 0.59, "Vzz_axis": "along b (towards a neighbouring Cu)"}, "Cu": {"Vzz_1e21_V_per_m2": -0.28, "asymmetry": 0.13, "isotope": "63Cu", "quadrupole_coupling_size_MHz": 1.47, "highest_NQR_line_MHz": 0.739}}}, "structure": {"cell": {"a": 9.052, "b": 5.496, "c": 9.531}, "sites": [["Pd", "2a", 0, 0, 0.0001], ["Pd", "2a", 0, 0, 0.5], ["Pd", "4c", 0.25, 0, 0.167], ["Pd", "4c", 0.2522, 0, 0.668], ["Pd", "4d", 0, 0.2494, 0.7505], ["Pd", "4e", 0.5, 0.2498, 0.0844], ["Pd", "8f", 0.2543, 0.2483, 0.916], ["Pt", "2b", 0.5, 0, 0.3328], ["Cu", "2b", 0.5, 0, 0.8333]], "relaxed_in": "r²SCAN", "starting_structure": "a calculated one from the Alexandria database"}, "ground_state": {"method": "r²SCAN", "program": "our DFT code", "energy_above_hull_meV_per_atom": 20, "magnetic_order": "ferromagnetic"}, "notes_on_the_results": {"notes": ["By Löwdin's projections in our DFT code, Pt's d orbitals hold 8.99 electrons, and dxy + dx²−y² − (dxz + dyz)/2 − dz² is −0.10, with z along the axis of Vzz. These counts move charge from anions to cations, so they compare only between sites with like neighbours, and to about 0.03 electron. A positive imbalance makes Vzz more positive, but uneven p orbitals, which aren't counted, often outweigh it.", "The gradient at Pd1, Pd2, Pd3, Pd4, Pd5, Pd6, Pd7 and Pt is what is left of large parts that cancel. In our repeats of gradients over 0.3 × 10²¹ V/m² that passed our other checks, our DFT code's and VASP's sizes differed by over a quarter at 3 of 36 sites of Pd.", "At Pd1, Pd2, Pd3, Pd4, Pd5, Pd6, Pd7 and Cu, a coarser mesh of k-points may change the gradient by up to a quarter, or by 0.04 × 10²¹ V/m² where it is small.", "Where the asymmetry is near 1, Vzz's sign and axis say little.", "The remaining notes are on the crystal's structure and ground state.", "DFT often gives a metal weak moments that the real one lacks, so this one's may not be real."]}, "run_times": {"this_property": ["Our DFT code, r²SCAN single point with electric field gradients (16 atoms, 768 k-points, spin-polarised): 3.5 min on 16 vCPUs (Intel Xeon).", "Our DFT code, r²SCAN single point with electric field gradients on a coarser k-mesh as a check (16 atoms, 384 k-points, spin-polarised): 2.0 min on 16 vCPUs (Intel Xeon).", "Our DFT code, r²SCAN single point (16 atoms, 1,008 k-points, spin-polarised): 8.6 min on 16 vCPUs (Intel Xeon).", "Together these used 3.8 vCPU-hours."]}}